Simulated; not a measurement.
{"film": "amorphous Ga–Zn oxide (Ga:Zn = 2:1)", "defect": "an oxygen vacancy", "method": "Plane-wave PAW DFT in VASP 6.6.1, with the potentials In_d, Ga_d_GW, Zn, O and H, at 450 eV, in a periodic amorphous cell of about 72 metal atoms, made self-consistent at the one k-point (¼, ¼, ¼). Each run begins with a rough one in PBEsol, which in a charged cell gives a BRMIX warning, as it starts from neutral atoms. Every run is a single point at a structure that r²SCAN relaxed in our DFT code, in a cell that a learned potential had quenched. A defect's structure is a minimum from a search about one site. It needn't be the lowest there, nor its charge the stable one. The cell has one defect for about 100 O, and a uniform background cancels any charge. Its O are matched to the perfect film's by the least movement, which also names any vacant site, and a distance from the defect is from the nearest of that site and its H. r²SCAN and LAK are meta-GGAs, and HSE06 is a screened hybrid. A hyperfine coupling, as ESR or ENDOR sees it, is between the cell's one unpaired electron and a nucleus, with the atoms at rest, scalar relativity and no spin–orbit coupling. It has an isotropic (Fermi contact) part and a dipolar one, and its principal values include both. The core's polarisation is included for O, and left out for the metals. The nuclear g-factors are 5.586 for ¹H, −0.758 for ¹⁷O, 1.231 for ¹¹⁵In, 1.344 for ⁶⁹Ga and 0.350 for ⁶⁷Zn, from PySCF's table. An atom's spin is that within its own sphere, so the atoms' spins add up to less than one, and H's small sphere holds only about 37% of a neutral H atom's. The spread is the share of the atoms over which the spin lies, by the participation ratio of their spins' sizes. The pattern's standard deviation is that in field of all the ESR lines together, resolved splittings included, from the couplings of all the cell's In, Ga and H, taken as those isotopes, over all directions, at a g of 2 and in a much greater field. It isn't one line's width, and where one nucleus gives most of it, ESR may see separate lines. In, Ga and Zn count as bonded to O within 2.65, 2.35 and 2.5 Å, and to H within 2.45, 2.2 and 2.25, and H to O within 1.3.", "film's_making": "The film is modelled by 8 cubic, periodic and stoichiometric cells of 168 atoms, with no surface and no hydrogen of their own. A learned potential cooled each from a melt, at 10 K/ps from 1,900 to 700 K, at no pressure. r²SCAN relaxed the cells to zero pressure, though a cube keeps a shear stress of about 1 GPa, and aged them: it put a vacancy (neutral, and +2) or a proton at each O, or a hydride beside each metal atom, relaxed, undid that and relaxed again, and kept any form that was over 0.04 eV lower with no O–O or metal–metal bond. A wider search can still find lower ones. A sputtered or ALD film isn't made so, and its structure may differ.", "known_errors": "Such a form is almost never the stable one, and many sites have none. Of about 2,100, 99% lay over the mean of the two neighbouring charges in HSE06, and a neutral H atom by 1.7 to 3.2 eV. In eight small radicals in r²SCAN, each element's largest principal values were on average within 3% of those of PySCF with all electrons. In another, whose spin lies in a p orbital of O, r²SCAN's isotropic part there was 50% too large, and HSE06's 4%. At a Zn with spin in its d shell, the core's term that is left out can exceed the isotropic coupling. In six defects' cells in r²SCAN, four k-points moved the largest isotropic coupling by at most 3%, though in three the gap closed, so a larger cell, which wasn't tried, might not hold the electron so. LAK's and HSE06's values are at r²SCAN's structure, and would differ at their own. No second code has repeated a film.", "lab_check": "Against the largest principal values at ten nuclei, of interstitial Zn in ZnSe, H in CaF₂, muonium in MgO and the radicals ZnH, GaO and InO, HSE06's median miss was 5%, with eight within 30%, which passes our bars of 15% and three quarters. r²SCAN's was 5%, and LAK's 6%. But the only Ga and In among them, in GaO and InO, were 46 and 68% too small in HSE06, 30 and 44% in r²SCAN, and 10 and 12% in LAK. We found no measured coupling of a vacancy, or in a film.", "series": "Hyperfine couplings: oxygen vacancies in amorphous Ga–Zn oxide (Ga:Zn = 2:1)", "cell": {"name": "cell 8, site 138", "atoms_with_no_defect": "Ga48 Zn24 O96", "side_Å": 12.94, "film's_density_g/cm³": 5.08}, "charge": "+1", "metals_about_the_vacant_site_in_the_perfect_film": "Ga2Zn2", "atoms_within_4_Å_of_the_defect_or_described_below,_by_their_numbers_in_this_cell,_xyz_in_Å": "the vacant site: 0.00 0.00 0.00; Zn 48: -1.49 0.91 0.20; Zn 68: 1.35 1.13 0.43; Ga 2: -0.04 -0.70 -1.93; O 148: -1.47 0.39 -1.68; O 113: -1.68 -0.44 1.59; O 103: 1.16 -1.80 -0.99; Ga 13: -0.27 -1.65 1.77; O 105: 2.90 0.16 -0.27; O 162: 1.28 -1.03 2.56; O 117: 0.41 1.71 2.52; O 157: -0.55 -3.04 0.61; O 85: 1.30 0.08 -2.99; O 143: 1.31 3.12 0.35; Ga 17: 2.90 -1.36 -1.33; O 160: -0.79 -2.37 -2.43; O 122: -2.33 2.60 0.63; Ga 12: 0.15 -3.44 -1.05; Zn 64: 1.98 0.79 3.23; Zn 61: -3.57 -1.13 1.24; O 73: -0.76 3.53 -1.69; Zn 56: -2.60 1.09 -3.09", "about_this_form": ["The perfect film here is a lower form of the cell, to which the search for this defect led."], "electrons": "one more than O²⁻, OH⁻, H⁻ and H₂ need", "spin's_spread": {"r²SCAN": 0.051, "LAK": 0.049, "HSE06": 0.044}, "atom_with_the_most_spin_in_its_sphere": {"r²SCAN": "Zn 68", "LAK": "Zn 68", "HSE06": "Zn 68"}, "nuclei,_which_are_any_H_and_the_atoms_with_the_most_spin_or_contact_density": [{"nucleus": "⁶⁷Zn of atom 68", "neighbours": "O at 1.96, 1.99 and 2.36 Å; nearest metal Zn at 2.86 Å", "from_the_defect_Å": 1.81, "in_the_perfect_film": "O at 1.90, 1.97, 1.97 and 2.25 Å; nearest metal Ga at 2.90 Å", "moved_from_there_Å": 0.31, "spin_in_s,_p_and_d": {"r²SCAN": "0.100 0.053 0.006", "LAK": "0.105 0.057 0.004", "HSE06": "0.107 0.055 0.007"}, "isotropic_coupling_MHz": {"r²SCAN": 466, "LAK": 467, "HSE06": 480}, "principal_values_MHz": {"r²SCAN": [455, 459, 484], "LAK": [455, 459, 487], "HSE06": [469, 472, 499]}}, {"nucleus": "⁶⁷Zn of atom 48", "neighbours": "O at 1.93, 1.95 and 1.96 Å; nearest metal Zn at 2.86 Å", "from_the_defect_Å": 1.76, "in_the_perfect_film": "O at 1.88, 1.95, 1.98 and 2.15 Å; nearest metal Ga at 2.87 Å", "moved_from_there_Å": 0.87, "spin_in_s,_p_and_d": {"r²SCAN": "0.022 0.024 0.015", "LAK": "0.020 0.024 0.015", "HSE06": "0.025 0.026 0.013"}, "isotropic_coupling_MHz": {"r²SCAN": 98, "LAK": 87, "HSE06": 105}, "principal_values_MHz": {"r²SCAN": [91, 93, 111], "LAK": [79, 81, 100], "HSE06": [98, 100, 118]}}, {"nucleus": "¹⁷O of atom 148", "neighbours_(and_how_many_O_each_metal_has)": "Ga at 1.81 Å (4 O), Zn at 1.94 Å (4 O), Zn at 1.96 Å (3 O)", "from_the_defect_Å": 2.27, "in_the_perfect_film": "Ga at 1.83 Å (5 O), Zn at 1.84 Å (4 O), Zn at 1.97 Å (4 O)", "moved_from_there_Å": 1.18, "spin_in_s,_p_and_d": {"r²SCAN": "0.009 0.045 0.000", "LAK": "0.009 0.050 0.000", "HSE06": "0.009 0.043 0.000"}, "isotropic_coupling_MHz": {"r²SCAN": -82, "LAK": -81, "HSE06": -83}, "principal_values_MHz": {"r²SCAN": [-72, -72, -100], "LAK": [-71, -72, -99], "HSE06": [-73, -74, -102]}}, {"nucleus": "¹⁷O of atom 143", "neighbours_(and_how_many_O_each_metal_has)": "Ga at 1.84 Å (4 O), Ga at 1.87 Å (4 O), Zn at 1.99 Å (3 O)", "from_the_defect_Å": 3.4, "in_the_perfect_film": "Ga at 1.85 Å (4 O), Ga at 1.88 Å (4 O), Zn at 1.97 Å (4 O)", "moved_from_there_Å": 0.18, "spin_in_s,_p_and_d": {"r²SCAN": "0.005 0.035 0.000", "LAK": "0.005 0.038 0.000", "HSE06": "0.005 0.034 0.000"}, "isotropic_coupling_MHz": {"r²SCAN": -47.8, "LAK": -47.8, "HSE06": -47.4}, "principal_values_MHz": {"r²SCAN": [-40.3, -40.6, -62.3], "LAK": [-40.4, -40.7, -62.2], "HSE06": [-40.1, -40.4, -61.7]}}, {"nucleus": "⁶⁷Zn of atom 56", "neighbours": "O at 1.91, 1.94, 1.98 and 2.02 Å; nearest metal Zn at 2.94 Å", "from_the_defect_Å": 4.19, "in_the_perfect_film": "O at 1.84, 1.86, 1.94 and 2.25 Å; nearest metal Zn at 2.69 Å", "moved_from_there_Å": 0.21, "spin_in_s,_p_and_d": {"r²SCAN": "0.006 0.004 0.001", "LAK": "0.006 0.004 0.001", "HSE06": "0.006 0.004 0.000"}, "isotropic_coupling_MHz": {"r²SCAN": 27.3, "LAK": 24.6, "HSE06": 24.6}, "principal_values_MHz": {"r²SCAN": [26.3, 26.7, 29.0], "LAK": [23.6, 24.0, 26.3], "HSE06": [23.7, 23.9, 26.1]}}, {"nucleus": "⁶⁹Ga of atom 2", "neighbours": "O at 1.81, 1.88, 1.88 and 1.89 Å; nearest metal Ga at 2.88 Å", "from_the_defect_Å": 2.05, "in_the_perfect_film": "O at 1.83, 1.94, 1.94, 1.96 and 2.00 Å; nearest metal Ga at 2.89 Å", "moved_from_there_Å": 0.12, "spin_in_s,_p_and_d": {"r²SCAN": "0.003 0.001 0.005", "LAK": "0.001 -0.001 0.005", "HSE06": "0.003 0.002 0.005"}, "isotropic_coupling_MHz": {"r²SCAN": 64.7, "LAK": 35.0, "HSE06": 54.0}, "principal_values_MHz": {"r²SCAN": [60.0, 61.6, 72.4], "LAK": [30.5, 31.6, 42.8], "HSE06": [48.7, 50.3, 62.8]}}], "ESR_pattern's_standard_deviation_mT": {"whole": {"r²SCAN": 4.7, "LAK": 3.4, "HSE06": 3.7}, "without_the_nucleus_that_adds_most": {"r²SCAN": 3.9, "LAK": 2.8, "HSE06": 3.0}}, "run_times": ["r²SCAN single point with spin, and hyperfine couplings, in VASP (167 atoms): 1,556 s on 16 vCPUs (AMD EPYC).", "LAK single point with spin, and hyperfine couplings, in VASP (167 atoms): 2,662 s on 16 vCPUs (AMD EPYC).", "HSE06 single point with spin, and hyperfine couplings, in VASP (167 atoms): 3,524 s on 32 vCPUs (AMD EPYC)."]}